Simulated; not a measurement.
{"formula": "BaMg9Al2", "space_group": "I4_1/amd", "property": "Bader charges", "method": {"name": "r²SCAN, with Bader's analysis of an all-electron density by linearised augmented plane waves (LAPW), on the structure that was relaxed by PAW", "program": "The DFT code, after a first analysis in the DFT code", "known_error": "LAPW is used since a first analysis by PAW showed a very flat density between the atoms. There a small change of the density can create, remove or multiply the electrons outside the atoms, and the DFT code warns that even a small error or strain can change an atom's charge by over 1 e. We give no figure for LAPW's own error, and these values are for one functional, one volume and one k-mesh, and for its default basis. A larger basis can still change or remove a faint maximum."}, "notes": ["Sites are numbered by element in the order of the structure's list, and are given only where an element's atoms differ by 0.05 e or more.", "A Bader charge is not an oxidation state: in a salt it's usually smaller, and in an alloy it also counts how the atoms share the space.", "Our own script averages the atoms' charges, and gives any maximum of the density on a bond between two like atoms of a non-metal or metalloid to those atoms.", "Electrons between the atoms, as in an electride, count as an atom's unless the density has a maximum there."], "values": {"mean_charges_e": {"Ba": 1.09, "Mg": 0.77, "Al": -4.01}, "charges_of_unlike_sites_e": {"Mg1": 1.23, "Mg2": 0.71}, "mean_basin_volumes_Å3": {"Ba": 31.7, "Mg": 15.5, "Al": 60.2}}, "structure": {"origin_choice": 2, "cell": {"a": 12.144, "c": 7.91}, "sites": [["Ba", "4a", 0, 0.75, 0.125], ["Mg", "4b", 0, 0.25, 0.375], ["Mg", "32i", 0.1239, 0.0485, 0.1873], ["Al", "8d", 0, 0, 0.5]], "relaxed_in": "r²SCAN", "starting_structure": "a calculated one from the Alexandria database"}, "ground_state": {"method": "r²SCAN", "program": "dft", "energy_above_hull_meV_per_atom": 4, "magnetic_order": "none"}, "notes_on_the_results": {"notes": ["LAPW finds no maxima of the density that belong to no atom, but a small change of the density could create some.", "A run by PAW on the same build, with a cutoff of 700 eV, has no electrons outside the atoms, and the same charges within 0.02 e."]}, "run_times": {"this_property": ["r²SCAN single point with Bader charges (24 atoms, 160 k-points): 28 s on 16 vCPUs (AMD EPYC).", "r²SCAN all-electron LAPW single point with Bader charges (24 atoms, 160 k-points): 4.7 min on 4 vCPUs (Intel Xeon).", "r²SCAN single point with Bader charges (24 atoms, 160 k-points, 700 eV cutoff): 46 s on 4 vCPUs (Intel Xeon).", "Together these used 29 vCPU-minutes."]}}